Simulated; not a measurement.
{"formula": "LaCuO3", "space_group": "Pbcm", "property": "infrared spectrum", "method": {"name": "r²SCAN, from the harmonic vibrations at Γ and the Born charges", "program": "dft", "known_error": "In our tests of r²SCAN on 200 measured infrared and Raman lines of 41 crystals, half of the frequencies were within 1.6% and nine in ten within 7%, soft ones worst, but no intensity was compared with a measurement."}, "notes": ["By symmetry, the optical modes are 8Ag + 9B1g + 7B2g + 6B3g, seen in Raman spectra alone; 6B1u + 8B2u + 7B3u, seen in infrared spectra alone; and 6Au, seen in neither.", "Only a few kinds of bond are examined in naming a mode's motion, so it may also stretch others.", "The lines are at their harmonic, transverse frequencies. Stability away from Γ wasn't calculated. Intensities are areas, averaged over directions and for a mole of the formula as it's written. A relative one has the largest as 100, and is null where symmetry forbids the line. Brackets give the direction of the field that is absorbed. Only the main shares of the kinetic energy are given.", "The remaining notes are on the crystal's structure and ground state.", "In our tests on oxides and fluorides of Cu or Ag that is beyond divalent, the gap in r²SCAN was typically 45 to 65% narrower than HSE06's, which may itself be too wide."], "structure": {"cell": {"a": 4.028, "b": 12.725, "c": 5.422}, "sites": [["La", "4d", 0.2406, 0.0858, 0.25], ["Cu", "4d", 0.4008, 0.826, 0.25], ["O", "4c", 0.3856, 0.25, 0], ["O", "8e", 0.2464, 0.5848, 0.5175]], "relaxed_in": "r²SCAN", "starting_structure": "a calculated one from the Alexandria database"}, "values": {"infrared_active_lines": 21, "strongest_line_cm-1": 577, "its_intensity_km_per_mol": 991, "total_intensity_km_per_mol": 2958, "highest_polar_longitudinal_frequency_cm-1": 680, "lines": [{"frequency_cm-1": 68, "symmetry": "B2u (∥ b)", "relative_intensity": 0, "raman_active": false, "kinetic_energy": "La 81%"}, {"frequency_cm-1": 69, "symmetry": "Au", "relative_intensity": null, "raman_active": false, "kinetic_energy": "La 73%, O 17%"}, {"frequency_cm-1": 87, "symmetry": "Ag", "relative_intensity": null, "raman_active": true, "kinetic_energy": "La 54%, Cu 30%, O 15%"}, {"frequency_cm-1": 92, "symmetry": "B2g", "relative_intensity": null, "raman_active": true, "kinetic_energy": "Cu 42%, La 35%, O 24%"}, {"frequency_cm-1": 107, "symmetry": "B1g", "relative_intensity": null, "raman_active": true, "kinetic_energy": "La 91%"}, {"frequency_cm-1": 124, "symmetry": "B3u (∥ a)", "relative_intensity": 0, "raman_active": false, "kinetic_energy": "La 73%, O 18%"}, {"frequency_cm-1": 128, "symmetry": "Ag", "relative_intensity": null, "raman_active": true, "kinetic_energy": "La 75%, Cu 16%"}, {"frequency_cm-1": 133, "symmetry": "B3g", "relative_intensity": null, "raman_active": true, "kinetic_energy": "La 66%, Cu 17%, O 17%"}, {"frequency_cm-1": 136, "symmetry": "B1g", "relative_intensity": null, "raman_active": true, "kinetic_energy": "La 89%"}, {"frequency_cm-1": 146, "symmetry": "B3u (∥ a)", "relative_intensity": 15, "raman_active": false, "kinetic_energy": "Cu 45%, La 42%"}, {"frequency_cm-1": 155, "symmetry": "Ag", "relative_intensity": null, "raman_active": true, "kinetic_energy": "La 62%, Cu 30%"}, {"frequency_cm-1": 175, "symmetry": "B2u (∥ b)", "relative_intensity": 6, "raman_active": false, "kinetic_energy": "Cu 67%, La 24%"}, {"frequency_cm-1": 175, "symmetry": "B1g", "relative_intensity": null, "raman_active": true, "kinetic_energy": "Cu 77%, La 15%"}, {"frequency_cm-1": 177, "symmetry": "B1u (∥ c)", "relative_intensity": 15, "raman_active": false, "kinetic_energy": "La 37%, Cu 34%, O 29%"}, {"frequency_cm-1": 188, "symmetry": "B2g", "relative_intensity": null, "raman_active": true, "kinetic_energy": "La 60%, O 22%, Cu 18%"}, {"frequency_cm-1": 193, "symmetry": "B2u (∥ b)", "relative_intensity": 18, "raman_active": false, "kinetic_energy": "Cu 42%, La 34%, O 24%"}, {"frequency_cm-1": 198, "symmetry": "B1g", "relative_intensity": null, "raman_active": true, "kinetic_energy": "Cu 71%, O 26%"}, {"frequency_cm-1": 198, "symmetry": "Au", "relative_intensity": null, "raman_active": false, "kinetic_energy": "O 72%, La 15%"}, {"frequency_cm-1": 201, "symmetry": "B3g", "relative_intensity": null, "raman_active": true, "kinetic_energy": "O 52%, La 32%, Cu 16%"}, {"frequency_cm-1": 219, "symmetry": "Ag", "relative_intensity": null, "raman_active": true, "kinetic_energy": "Cu 60%, O 33%"}, {"frequency_cm-1": 225, "symmetry": "B2g", "relative_intensity": null, "raman_active": true, "kinetic_energy": "O 92%"}, {"frequency_cm-1": 231, "symmetry": "B1u (∥ c)", "relative_intensity": 7, "raman_active": false, "kinetic_energy": "O 90%"}, {"frequency_cm-1": 243, "symmetry": "Au", "relative_intensity": null, "raman_active": false, "kinetic_energy": "O 81%"}, {"frequency_cm-1": 244, "symmetry": "B3u (∥ a)", "relative_intensity": 0, "raman_active": false, "kinetic_energy": "Cu 61%, La 20%, O 19%"}, {"frequency_cm-1": 252, "symmetry": "B1u (∥ c)", "relative_intensity": 4, "raman_active": false, "kinetic_energy": "O 99%"}, {"frequency_cm-1": 285, "symmetry": "B2u (∥ b)", "relative_intensity": 8, "raman_active": false, "kinetic_energy": "O 77%, Cu 18%"}, {"frequency_cm-1": 298, "symmetry": "B3g", "relative_intensity": null, "raman_active": true, "kinetic_energy": "O 98%"}, {"frequency_cm-1": 300, "symmetry": "B2g", "relative_intensity": null, "raman_active": true, "kinetic_energy": "O 99%"}, {"frequency_cm-1": 305, "symmetry": "B3u (∥ a)", "relative_intensity": 39, "raman_active": false, "kinetic_energy": "O 77%, Cu 17%"}, {"frequency_cm-1": 318, "symmetry": "B1g", "relative_intensity": null, "raman_active": true, "kinetic_energy": "O 90%"}, {"frequency_cm-1": 331, "symmetry": "Ag", "relative_intensity": null, "raman_active": true, "kinetic_energy": "O 82%, Cu 16%"}, {"frequency_cm-1": 336, "symmetry": "Au", "relative_intensity": null, "raman_active": false, "kinetic_energy": "O 55%, Cu 44%"}, {"frequency_cm-1": 355, "symmetry": "B3g", "relative_intensity": null, "raman_active": true, "kinetic_energy": "O 56%, Cu 42%"}, {"frequency_cm-1": 397, "symmetry": "B3g", "relative_intensity": null, "raman_active": true, "kinetic_energy": "O 99%"}, {"frequency_cm-1": 400, "symmetry": "Au", "relative_intensity": null, "raman_active": false, "kinetic_energy": "O 99%"}, {"frequency_cm-1": 413, "symmetry": "B2u (∥ b)", "relative_intensity": 25, "raman_active": false, "kinetic_energy": "O 84%, Cu 16%"}, {"frequency_cm-1": 422, "symmetry": "B1u (∥ c)", "relative_intensity": 6, "raman_active": false, "kinetic_energy": "O 91%"}, {"frequency_cm-1": 432, "symmetry": "B1g", "relative_intensity": null, "raman_active": true, "kinetic_energy": "O 94%"}, {"frequency_cm-1": 439, "symmetry": "B2g", "relative_intensity": null, "raman_active": true, "kinetic_energy": "O 89%"}, {"frequency_cm-1": 444, "symmetry": "Ag", "relative_intensity": null, "raman_active": true, "kinetic_energy": "O 92%"}, {"frequency_cm-1": 469, "symmetry": "B3u (∥ a)", "relative_intensity": 6, "raman_active": false, "kinetic_energy": "O 80%, Cu 19%"}, {"frequency_cm-1": 471, "symmetry": "Ag", "relative_intensity": null, "raman_active": true, "kinetic_energy": "O 75%, Cu 25%"}, {"frequency_cm-1": 473, "symmetry": "B1g", "relative_intensity": null, "raman_active": true, "kinetic_energy": "O 99%"}, {"frequency_cm-1": 507, "symmetry": "B3u (∥ a)", "relative_intensity": 0, "raman_active": false, "kinetic_energy": "O 88%"}, {"frequency_cm-1": 510, "symmetry": "B1u (∥ c)", "relative_intensity": 0, "raman_active": false, "kinetic_energy": "O 100%", "motion": "stretches Cu–O"}, {"frequency_cm-1": 512, "symmetry": "B2g", "relative_intensity": null, "raman_active": true, "kinetic_energy": "O 99%", "motion": "stretches Cu–O"}, {"frequency_cm-1": 513, "symmetry": "B2u (∥ b)", "relative_intensity": 4, "raman_active": false, "kinetic_energy": "O 97%"}, {"frequency_cm-1": 577, "symmetry": "B1u (∥ c)", "relative_intensity": 100, "raman_active": false, "kinetic_energy": "O 73%, Cu 27%", "motion": "stretches Cu–O"}, {"frequency_cm-1": 578, "symmetry": "Au", "relative_intensity": null, "raman_active": false, "kinetic_energy": "O 75%, Cu 25%", "motion": "stretches Cu–O"}, {"frequency_cm-1": 595, "symmetry": "B3g", "relative_intensity": null, "raman_active": true, "kinetic_energy": "O 77%, Cu 23%", "motion": "stretches Cu–O"}, {"frequency_cm-1": 597, "symmetry": "B2g", "relative_intensity": null, "raman_active": true, "kinetic_energy": "O 76%, Cu 24%", "motion": "stretches Cu–O"}, {"frequency_cm-1": 607, "symmetry": "B2u (∥ b)", "relative_intensity": 9, "raman_active": false, "kinetic_energy": "O 89%", "motion": "stretches Cu–O"}, {"frequency_cm-1": 610, "symmetry": "B1g", "relative_intensity": null, "raman_active": true, "kinetic_energy": "O 97%", "motion": "stretches Cu–O"}, {"frequency_cm-1": 636, "symmetry": "B2u (∥ b)", "relative_intensity": 26, "raman_active": false, "kinetic_energy": "O 89%", "motion": "stretches Cu–O"}, {"frequency_cm-1": 664, "symmetry": "B3u (∥ a)", "relative_intensity": 10, "raman_active": false, "kinetic_energy": "O 86%", "motion": "stretches Cu–O"}, {"frequency_cm-1": 664, "symmetry": "Ag", "relative_intensity": null, "raman_active": true, "kinetic_energy": "O 86%", "motion": "stretches Cu–O"}, {"frequency_cm-1": 675, "symmetry": "B1g", "relative_intensity": null, "raman_active": true, "kinetic_energy": "O 81%, Cu 19%", "motion": "stretches Cu–O"}]}, "ground_state": {"method": "r²SCAN", "program": "dft", "energy_above_hull_meV_per_atom": 23, "magnetic_order": "none"}, "notes_on_the_results": {"notes": ["The Born charges, as means over directions and each element's atoms, are 4.37 for La, 1.54 for Cu and −1.97 for O. A line's dipole needn't follow from the mean Born charges, since their principal values run from 0.15 to 2.65 for Cu and from −2.97 to −1.00 for O.", "The remaining notes are on the crystal's structure and ground state.", "The crystal lies 23 meV per atom above another structure of this formula, a measured one (COD 1551940) in space group R-3c."]}, "run_times": {"this_property": ["r²SCAN DFPT Γ-point phonons, permittivity and Born charges with their ground state (20 atoms, 80 k-points, further k-points of its own for the field's response): 1.9 min on 16 vCPUs (Intel Xeon)."]}}